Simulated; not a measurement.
{"formula": "TiFeZn", "space_group": "I4mm", "property": "orbital make-up of the electronic states", "method": {"name": "r²SCAN, with Löwdin's projections of the states", "program": "our DFT code", "known_error": "In our tests on 61 crystals, our DFT code and VASP agreed within 0.05 eV on a centre and 1 point on a share nine times in ten, but another choice of orbitals often changes a share by 10 to 60% of itself, and typically moves a centre by 0.1 eV, or by 0.3 for an early metal's d and 0.7 for a metal's p."}, "notes": ["Our DFT code projects the states on free atoms' orbitals, made orthogonal by Löwdin's method, and our own script averages over energy, so counts and shares are approximate.", "A shell's centre is the mean energy of the middle 80% of its filled states, over all its element's atoms, and its marks are the means around their 10% and 90% points. Its count includes its share of the bonds, so a formally empty shell has one too.", "In our tests against measurement (in arXiv:1505.05245 and arXiv:2007.11150), r²SCAN put the d states of Zn and Cd 1.6 to 3.2 eV too high.", "Energies are from the Fermi level, and states are counted down to −12 eV, or −17 for Ti 3d and Zn 3d. A shell may have gaps between its marks, so its centre is a mean and needn't be a level. Weight in a distant band can pull a mark far out, and the centre too.", "Densities of states are of both spins, and are converged to about 5%, except beside narrow peaks and in dips. Those at the Fermi level are averaged over about 0.1 eV, so beside a steep edge they take in its tail.", "The rest of the states lies in shells that aren't named, such as most elements' outer s, or in no orbital, as between the atoms. Most metals' empty p shells aren't projected on, so their neighbours' counts and shares take in part of that weight.", "The remaining notes are on the crystal's structure and ground state.", "r²SCAN puts the magnetic metals Cr, Fe and Co too low in energy beside many of their compounds, so one that has been made can seem unstable, most of all where that element is among its competing phases.", "r²SCAN can give a metal moments that are too large, or that the real one lacks, and can choose the wrong order."], "structure": {"cell": {"a": 3.133, "c": 8.512}, "sites": [["Ti", "2a", 0, 0, 0], ["Fe", "2a", 0, 0, 0.3505], ["Zn", "2a", 0, 0, 0.6851]], "relaxed_in": "r²SCAN", "starting_structure": "a calculated one from the Alexandria database"}, "values": {"filled_shells": {"Ti 3d": {"electrons_per_atom": 3.1, "centre_eV": -1.74, "lower_mark_eV": -4.3, "upper_mark_eV": -0.4}, "Fe 3d": {"electrons_per_atom": 6.9, "centre_eV": -2.29, "lower_mark_eV": -3.7, "upper_mark_eV": -0.7}, "Zn 3d": {"electrons_per_atom": 9.9, "centre_eV": -7.32, "lower_mark_eV": -7.5, "upper_mark_eV": -7.1}}, "states_at_the_fermi_level_per_eV_per_atom": 0.68, "mean_states_per_eV_per_atom_in_ranges_from_the_fermi_level": {"−1.5 to 0 eV": 0.96, "−0.3 to 0 eV": 0.78, "0 to 0.3 eV": 0.6, "0 to 1.5 eV": 0.66}, "shares_at_the_fermi_level_percent": {"Fe 3d": 50, "Ti 3d": 34, "Zn 3d": 1, "the rest": 15}, "states_at_the_fermi_level_per_eV_per_atom_of_its_element": {"Ti 3d": 0.7, "Fe 3d": 1.02, "Zn 3d": 0.017}}, "ground_state": {"method": "r²SCAN", "program": "our DFT code", "energy_above_hull_meV_per_atom": 125, "magnetic_order": "ferrimagnetic"}, "notes_on_the_results": {"notes": ["Within 1.5 eV of the Fermi level the density of states, per eV and atom and averaged over about 0.1 eV, is highest (1.36) at −1.10 eV. It stays above half of that from −1.63 to −0.03 eV, which reaches beyond those 1.5 eV. Within 1.5 eV of the Fermi level it is lowest (0.25) at +0.45 eV."]}, "run_times": {"this_property": ["Our DFT code, r²SCAN single point with density of states (3 atoms, 12×12×12 k-mesh, 22×22×22 k-mesh for the density of states, spin-polarised): 26 s on 16 vCPUs (AMD EPYC)."]}}